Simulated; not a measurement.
{"formula": "Pt3AlO8", "space_group": "R-3m", "property": "magnetic ordering temperature, exchange couplings and magnons", "method": {"name": "r²SCAN linear response, with a classical Monte Carlo", "program": "The DFT code and UppASD 6.0.2", "known_error": "Our tests had too few crystals with such spins to give its error, but a weak ferromagnet's temperature can be over ten times too high."}, "notes": ["These values belong to the calculated collinear order, which may well not be the real one, and another order would have others.", "The spins are turned slightly, with all the electrons free to relax, and the energy is mapped on E = −Σ J e·e over pairs of unit vectors, so a positive J favours parallel spins.", "The response is on a k-mesh of 729 points, with 132 empty bands and a smearing of 0.1 eV.", "The Curie–Weiss temperature is much rougher than an ordering temperature, and can have the wrong sign where couplings compete.", "An element's sites are numbered as they come in the structure.", "The values leave out spin–orbit coupling.", "The remaining notes are on the crystal's structure and ground state.", "Without a U, r²SCAN+rVV10 can turn an insulating oxide or halide with moments into a metal.", "r²SCAN+rVV10 can give a metal moments that are too large, or that the real one lacks, and can choose the wrong order."], "caution": "Some of these results are doubtful; see the notes after them.", "structure": {"cell": {"a": 6.08, "c": 12.816}, "sites": [["Pt", "9d", 0.5, 0, 0.5], ["Al", "3b", 0, 0, 0.5], ["O", "6c", 0, 0, 0.242], ["O", "18h", 0.1619, 0.8381, 0.5723]], "relaxed_in": "r²SCAN+rVV10", "starting_structure": "a calculated one from the Alexandria database"}, "values": {"curie_temperature_K": null}, "ground_state": {"method": "r²SCAN+rVV10", "program": "dft", "energy_above_hull_meV_per_atom": 162, "magnetic_order": "ferromagnetic", "kind_of_order_is_decided_in_this_method": false}, "notes_on_the_results": {"notes": ["None of the figures below is given as a value, since its spins lie on molecules or small clusters, whose atoms turn together, and the model takes each atom for a spin of its own.", "An oxide or a halide without a gap is often a false metal, whose couplings can be far from the real crystal's.", "In this calculation it is a metal. Its spins are Pt 0.18 and O2 0.07 μB, with what they induce around them.", "The chief couplings in meV, each with the first atom's number of such neighbours: Pt–O2 +2.13 (4 at 2.01 Å), +0.23 (4 at 3.61 Å), +1.43 (2 at 3.68 Å), +0.28 (4 at 4.74 Å); O2–O2 +0.02 (2 at 2.52 Å), +0.04 (2 at 2.95 Å), +0.07 (2 at 3.02 Å), +0.56 (2 at 3.13 Å); Pt–Pt +2.65 (4 at 3.04 Å). They are chosen by strength, number and nearness, and the strongest left out is O2–O2 −0.22 (2 at 4.01 Å).", "All of one atom's couplings add up to: Pt +25.0, O2 +9.80 meV. The model fades them out between 7 and 14 Å, and each sum is of the faded ones, though the chief couplings are given whole.", "In the model this order is stable against every small turn, so no spiral, canting or other order lies lower.", "In a classical Monte Carlo (UppASD) it orders at 47 K, against 68 K in mean field. Moments this small change their size as they turn, which the model leaves out, so the temperatures may be wrong by a factor of two or more. The Curie–Weiss temperature is +67 K.", "Magnons, by UppASD's linear spin-wave theory without anisotropy: their band is 372 meV wide, and the stiffness D of ħω = Dq² is 330 meV Å², the geometric mean of three principal values that run from 130 to 540. That is an exchange stiffness A of 0.95 pJ/m. The higher magnons would be broadened by the electrons' spin flips. The model holds these small moments at a fixed size, so its magnons may be far off.", "The remaining notes are on the crystal's structure and ground state.", "The magnetic order is undecided, since a rougher run with opposed spins, which are slight within the atomic spheres, ended near or below parallel spins and wasn't followed up.", "The ground state's Fermi level lies about 0.2 eV below a gap of about 2.0 eV, with 1 hole between them for every 12 atoms.", "Spin–orbit coupling takes the ground state's density of states at the Fermi level from 0.32 to 0.41 per eV per atom."]}, "run_times": {"this_property": ["r²SCAN single point (12 atoms, 5×5×5 k-mesh, spin-polarised, light settings): 5 s on 4 vCPUs (AMD EPYC).", "r²SCAN single point with exchange couplings (12 atoms, 9×9×9 k-mesh, spin-polarised): 54 min on 16 vCPUs (Intel Xeon).", "UppASD, classical Heisenberg Monte Carlo temperature scan with the model's ground state and spin waves (9 spins and 3,396 couplings per cell, supercells of some thousands of spins): 34 s on 16 vCPUs (Intel Xeon).", "Together these used 15 vCPU-hours."]}}